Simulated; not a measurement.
{"material": "amorphous Al₂Ca₂O₅ on Si", "family": "amorphous insulators on silicon, germanium and other cubic channels", "design": {"channel": "Si", "host": "Al", "guest": "Ca", "share": 0.5, "nitrogen": 0}, "what": "one cell of amorphous Al₂Ca₂O₅", "formula": "Al26Ca26O65", "method": "Quenched from the melt with the learned potential PET-MAD, which also gave the vibrations, and relaxed with its cell in r²SCAN (our DFT code). The gap with vibrations is from one snapshot, so its difference from the gap at rest is noisy. A gap is at Γ. It passes over one filled level for every 20 anions, and up to as many empty ones that are spread over fewer than ten atoms. Our DFT code is version 0.2.0, and VASP is version 6.6.1, in our patched build r10. PET-MAD gives forces in two ways, as the gradient of its energy and by a quicker direct prediction, which needn't agree with it. This cell was quenched with the gradient, and the glasses in the method's own check against measurements with the direct forces. The optical permittivity is from r²SCAN in VASP.", "check_against_measurements": {"summary": "This method failed its check, against internal photoemission from one group on 12 channels and photoemission from seven groups on silicon. Between channels, a change in the insulator's conduction edge over the channel's valence edge was 0.68 eV off (root mean square), where 0.5 was allowed and predicting no change gives 0.70. A change of insulator was 0.69 eV off for electrons, against 0.64, and 0.87 for holes, against 0.92. Without silica, both were about twice as far off as predicting no change. Against internal photoemission, the conduction edges of insulators other than silica lay 0.5 eV too low on silicon, on average, and 0.5 eV too high on germanium. Barriers for holes were 0.7 eV too high on average, and Al₂O₃'s and HfO₂'s on silicon 0.9 to 2.3 eV too high. Nine of the alloy channels weren't compared, SiGe among them. The channel's gap, which the barrier for electrons subtracts, is unchecked, as are the density, the permittivity and the bonds.", "properties": {}}, "caveats": ["By our own rule, a cell is partly crystallised if its cations' strongest Bragg peak is over half a perfect crystal's. Glassy ones have 0.15 to 0.4 of it, and some lie between.", "The hybrid's gaps of these glasses can miss those of real films by about 2 eV either way. Silica's is 9.9 eV against a measured 8.9 (Afanas'ev and Stesmans, 2000)."], "quench_ps": 13.8, "partly_crystallised": false, "density_g_cm3": 2.831, "optical_permittivity_zz": 2.819, "gap_ev": {"r2scan": 3.876, "hse06": 4.873, "dielectric_dependent_pbe0": 6.57, "dielectric_dependent_pbe0_with_vibrations": 6.284}, "cations": {"Al": {"anions_around": 4.0, "median_bond_angstrom": 1.77}, "Ca": {"anions_around": 5.423, "median_bond_angstrom": 2.36}}, "largest_force_left_ev_angstrom": 0.033, "structure_from_learned_potential": {"lattice_angstrom": [[11.783, 0.0, 0.0], [0.0, 11.783, 0.0], [0.0, 0.0, 11.783]], "sites_fractional": [["Al", 0.3363, 0.3171, 0.2492], ["O", 0.3714, 0.9552, 0.6135], ["Al", 0.9025, 0.4943, 0.9725], ["O", 0.1532, 0.1969, 0.003], ["O", 0.8609, 0.5675, 0.3062], ["O", 0.1899, 0.79, 0.6294], ["O", 0.7219, 0.3695, 0.1471], ["Al", 0.1776, 0.115, 0.1231], ["O", 0.9136, 0.1963, 0.8117], ["Al", 0.4631, 0.8779, 0.5201], ["O", 0.4004, 0.275, 0.3779], ["Ca", 0.1301, 0.38, 0.0035], ["O", 0.0422, 0.0807, 0.1743], ["O", 0.963, 0.3472, 0.6388], ["Ca", 0.5541, 0.9759, 0.0344], ["O", 0.8812, 0.5683, 0.5805], ["O", 0.4735, 0.9787, 0.2073], ["O", 0.783, 0.3642, 0.4427], ["O", 0.3702, 0.7022, 0.1797], ["O", 0.404, 0.8058, 0.4046], ["O", 0.2305, 0.6169, 0.4699], ["O", 0.0307, 0.5663, 0.0037], ["O", 0.6446, 0.9744, 0.6765], ["O", 0.1566, 0.7708, 0.01], ["O", 0.8049, 0.861, 0.5367], ["Al", 0.675, 0.2195, 0.152], ["Ca", 0.2892, 0.125, 0.8897], ["O", 0.6568, 0.4813, 0.6725], ["Al", 0.1847, 0.9071, 0.9557], ["Al", 0.7402, 0.5869, 0.6078], ["Ca", 0.4695, 0.893, 0.7798], ["Ca", 0.2264, 0.6162, 0.0986], ["Ca", 0.7598, 0.2999, 0.626], ["O", 0.9339, 0.7584, 0.8957], ["Ca", 0.5913, 0.3491, 0.4108], ["O", 0.576, 0.19, 0.5381], ["Al", 0.7253, 0.6314, 0.3396], ["Ca", 0.5821, 0.8521, 0.2898], ["O", 0.6269, 0.5868, 0.2346], ["O", 0.4686, 0.3274, 0.9094], ["Ca", 0.964, 0.1367, 0.9931], ["Al", 0.8594, 0.8405, 0.4031], ["Al", 0.1528, 0.5309, 0.3775], ["O", 0.2529, 0.9965, 0.0596], ["Ca", 0.1105, 0.2735, 0.3689], ["O", 0.2577, 0.4338, 0.3218], ["O", 0.1625, 0.9414, 0.3191], ["O", 0.3079, 0.2343, 0.7399], ["Ca", 0.8319, 0.9046, 0.1471], ["O", 0.1366, 0.0327, 0.644], ["Al", 0.2184, 0.6397, 0.6247], ["O", 0.5564, 0.5123, 0.0181], ["O", 0.238, 0.2118, 0.2216], ["Al", 0.9613, 0.3356, 0.7905], ["Al", 0.8677, 0.3171, 0.1538], ["Al", 0.3342, 0.3836, 0.4593], ["Ca", 0.1729, 0.8018, 0.4358], ["Al", 0.9342, 0.9082, 0.8752], ["Al", 0.2311, 0.9275, 0.6793], ["O", 0.6384, 0.1963, 0.2918], ["O", 0.6555, 0.2391, 0.7983], ["Ca", 0.8312, 0.1706, 0.3656], ["Al", 0.6901, 0.8332, 0.6299], ["Al", 0.654, 0.0614, 0.5493], ["O", 0.3006, 0.4753, 0.9892], ["O", 0.0321, 0.4639, 0.4411], ["Ca", 0.1406, 0.2247, 0.6594], ["O", 0.9392, 0.3604, 0.0359], ["O", 0.8208, 0.1757, 0.1465], ["O", 0.7759, 0.5624, 0.018], ["O", 0.8953, 0.9648, 0.327], ["O", 0.5432, 0.7876, 0.6093], ["O", 0.9834, 0.757, 0.3958], ["O", 0.2154, 0.3395, 0.5281], ["O", 0.0897, 0.5781, 0.6625], ["O", 0.6593, 0.8337, 0.1126], ["Ca", 0.7675, 0.0745, 0.7958], ["Ca", 0.4108, 0.6202, 0.3457], ["O", 0.8668, 0.4444, 0.8366], ["Ca", 0.4488, 0.1471, 0.6701], ["Ca", 0.6678, 0.4303, 0.8536], ["Ca", 0.3114, 0.8866, 0.2125], ["O", 0.9413, 0.3363, 0.2793], ["O", 0.8176, 0.9612, 0.9539], ["Ca", 0.9548, 0.023, 0.5847], ["Ca", 0.484, 0.1062, 0.3443], ["O", 0.02, 0.1239, 0.4196], ["O", 0.6692, 0.6125, 0.4757], ["O", 0.4362, 0.3648, 0.158], ["O", 0.7912, 0.1176, 0.5511], ["O", 0.7402, 0.7101, 0.7033], ["O", 0.1053, 0.3576, 0.8203], ["O", 0.5477, 0.8065, 0.9155], ["O", 0.4802, 0.0785, 0.8607], ["O", 0.0536, 0.971, 0.9311], ["Al", 0.4355, 0.4192, 0.0214], ["Al", 0.0013, 0.4835, 0.5929], ["O", 0.3338, 0.5822, 0.694], ["O", 0.6068, 0.1671, 0.0346], ["Ca", 0.7315, 0.7622, 0.9298], ["O", 0.1064, 0.6078, 0.2603], ["Al", 0.6729, 0.5079, 0.1144], ["O", 0.4468, 0.4765, 0.4739], ["Al", 0.9715, 0.6735, 0.2701], ["Al", 0.0383, 0.0208, 0.3109], ["Ca", 0.502, 0.5915, 0.615], ["Al", 0.8928, 0.4385, 0.3786], ["O", 0.7583, 0.7747, 0.3186], ["O", 0.5705, 0.9697, 0.457], ["O", 0.2678, 0.9248, 0.8285], ["O", 0.9485, 0.748, 0.1424], ["Al", 0.0161, 0.7147, 0.0122], ["Ca", 0.5181, 0.7003, 0.0658], ["O", 0.9017, 0.9219, 0.7343], ["Ca", 0.9439, 0.7269, 0.6885], ["Al", 0.5525, 0.2045, 0.9009], ["Ca", 0.288, 0.4197, 0.7887]]}, "structure_after_r2scan": {"lattice_angstrom": [[11.747, -0.034, 0.28], [-0.034, 11.684, -0.24], [0.28, -0.24, 11.906]], "sites_fractional": [["Al", 0.3356, 0.3086, 0.2487], ["O", 0.3751, 0.9546, 0.6145], ["Al", 0.8984, 0.492, 0.9719], ["O", 0.15, 0.2011, 0.0087], ["O", 0.8614, 0.5652, 0.3083], ["O", 0.1831, 0.7921, 0.6272], ["O", 0.7189, 0.3753, 0.1571], ["Al", 0.1717, 0.116, 0.1217], ["O", 0.9185, 0.1877, 0.8124], ["Al", 0.4699, 0.8737, 0.5221], ["O", 0.4003, 0.2725, 0.3735], ["Ca", 0.1269, 0.3846, 0.0027], ["O", 0.0376, 0.0737, 0.1735], ["O", 0.9664, 0.3393, 0.6399], ["Ca", 0.567, 0.9763, 0.0357], ["O", 0.883, 0.5601, 0.5906], ["O", 0.4778, 0.977, 0.2085], ["O", 0.7842, 0.3624, 0.4454], ["O", 0.3653, 0.7073, 0.1776], ["O", 0.4136, 0.7959, 0.4094], ["O", 0.2264, 0.6193, 0.4646], ["O", 0.0287, 0.5652, 0.9941], ["O", 0.6441, 0.9789, 0.6762], ["O", 0.1574, 0.7714, 0.9994], ["O", 0.808, 0.864, 0.5377], ["Al", 0.6759, 0.2225, 0.1546], ["Ca", 0.2899, 0.1314, 0.8911], ["O", 0.6521, 0.4827, 0.6781], ["Al", 0.182, 0.9095, 0.9505], ["Al", 0.741, 0.5855, 0.6143], ["Ca", 0.4664, 0.8978, 0.7802], ["Ca", 0.2223, 0.6241, 0.0949], ["Ca", 0.7619, 0.3014, 0.6248], ["O", 0.9329, 0.7592, 0.8968], ["Ca", 0.5935, 0.3478, 0.414], ["O", 0.5781, 0.1881, 0.5357], ["Al", 0.7241, 0.6297, 0.3464], ["Ca", 0.5782, 0.843, 0.2851], ["O", 0.6205, 0.5876, 0.2481], ["O", 0.4803, 0.3308, 0.9121], ["Ca", 0.9603, 0.1394, 0.9954], ["Al", 0.8572, 0.842, 0.4011], ["Al", 0.1508, 0.5298, 0.3744], ["O", 0.2512, 0.9991, 0.0529], ["Ca", 0.1086, 0.2711, 0.3761], ["O", 0.2571, 0.428, 0.3253], ["O", 0.1599, 0.9355, 0.3136], ["O", 0.3132, 0.2428, 0.7454], ["Ca", 0.8334, 0.8964, 0.1455], ["O", 0.1396, 0.033, 0.6379], ["Al", 0.2168, 0.6423, 0.6186], ["O", 0.5536, 0.5174, 0.0271], ["O", 0.2348, 0.2033, 0.2255], ["Al", 0.9599, 0.329, 0.7903], ["Al", 0.8665, 0.3243, 0.1588], ["Al", 0.3327, 0.3851, 0.4568], ["Ca", 0.1763, 0.8062, 0.4348], ["Al", 0.9321, 0.9094, 0.8753], ["Al", 0.2322, 0.9301, 0.6762], ["O", 0.6375, 0.1945, 0.292], ["O", 0.6546, 0.2342, 0.7937], ["Ca", 0.8326, 0.167, 0.3618], ["Al", 0.6916, 0.8344, 0.6308], ["Al", 0.6574, 0.0592, 0.5483], ["O", 0.3014, 0.4803, 0.9851], ["O", 0.0316, 0.4614, 0.4425], ["Ca", 0.1513, 0.2236, 0.6621], ["O", 0.9357, 0.363, 0.0371], ["O", 0.8218, 0.1807, 0.1465], ["O", 0.7731, 0.5632, 0.0232], ["O", 0.8907, 0.9623, 0.3211], ["O", 0.5462, 0.788, 0.6116], ["O", 0.9832, 0.7589, 0.3914], ["O", 0.2148, 0.3436, 0.5335], ["O", 0.0912, 0.5747, 0.663], ["O", 0.6609, 0.8237, 0.1071], ["Ca", 0.7681, 0.0723, 0.7972], ["Ca", 0.4113, 0.6139, 0.3352], ["O", 0.8605, 0.4356, 0.8397], ["Ca", 0.4689, 0.163, 0.6875], ["Ca", 0.661, 0.4309, 0.8555], ["Ca", 0.3096, 0.8956, 0.2002], ["O", 0.9446, 0.3361, 0.2784], ["O", 0.811, 0.9623, 0.9548], ["Ca", 0.9566, 0.0279, 0.5882], ["Ca", 0.4871, 0.1013, 0.3564], ["O", 0.0178, 0.1191, 0.4188], ["O", 0.6772, 0.6077, 0.4843], ["O", 0.4267, 0.3643, 0.1522], ["O", 0.7936, 0.1186, 0.5488], ["O", 0.7407, 0.7155, 0.7053], ["O", 0.1016, 0.3569, 0.8215], ["O", 0.5465, 0.8141, 0.9118], ["O", 0.4804, 0.0805, 0.869], ["O", 0.0501, 0.9711, 0.933], ["Al", 0.4322, 0.4229, 0.0219], ["Al", 0.0043, 0.4763, 0.5954], ["O", 0.3307, 0.5913, 0.6873], ["O", 0.6148, 0.1705, 0.0344], ["Ca", 0.73, 0.7614, 0.9212], ["O", 0.1055, 0.5968, 0.2566], ["Al", 0.6677, 0.5123, 0.1211], ["O", 0.4467, 0.4784, 0.4681], ["Al", 0.9736, 0.6702, 0.2675], ["Al", 0.0362, 0.0153, 0.3071], ["Ca", 0.5027, 0.5932, 0.6092], ["Al", 0.8938, 0.4394, 0.3813], ["O", 0.7547, 0.773, 0.3215], ["O", 0.5787, 0.9637, 0.4563], ["O", 0.2647, 0.9305, 0.823], ["O", 0.9559, 0.7439, 0.1432], ["Al", 0.0164, 0.714, 0.0056], ["Ca", 0.5105, 0.7059, 0.0545], ["O", 0.9039, 0.9204, 0.7362], ["Ca", 0.9489, 0.7285, 0.6845], ["Al", 0.5577, 0.2044, 0.9076], ["Ca", 0.277, 0.4342, 0.7827]]}, "run_times": ["r²SCAN and HSE06 on the channel's crystal in our DFT code (8 atoms): 26 s on 16 vCPUs (Intel Xeon).", "melt and quench of the insulator on the channel with PET-MAD, 10 runs (230 atoms): 615 to 1,868 s each on 16 vCPUs (AMD EPYC, Intel Xeon).", "r²SCAN relaxation of the stack in our DFT code, 10 runs (230 atoms): 117 to 334 s each on 16 vCPUs (AMD EPYC, Intel Xeon).", "melt, quench and vibrations of the glass with PET-MAD, on its energy's gradient, 6 runs (117 atoms): 3,481 to 6,362 s each on 4 vCPUs (AMD EPYC).", "r²SCAN relaxation of the glass in our DFT code, 6 runs (117 atoms): 161 to 256 s each on 16 vCPUs (AMD EPYC, Intel Xeon).", "levels of the glass in our DFT code, once with HSE06 and twice with dielectric-dependent PBE0, 6 runs (117 atoms): 196 to 390 s each on 16 vCPUs (AMD EPYC, Intel Xeon)."]}